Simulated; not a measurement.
{"formula": "CsTlInCl3", "space_group": "C2/m", "property": "electric field gradients and quadrupole couplings", "method": {"name": "r²SCAN+rVV10", "program": "dft", "known_error": "In our tests on 74 crystals, 83 quadrupole couplings of various elements lay typically 10% from the measured ones, and within 25% four times in five, though small ones can be far off."}, "notes": ["The gradients are for atoms at rest. Vzz is the tensor's principal value of largest size. A coupling is the size of eQVzz/h, for the isotope's tabulated quadrupole moment Q (Stone, IAEA, INDC(NDS)-0833, 2021). A site's number counts its element's sites in the structure's order.", "Spin–orbit coupling is left out, which can move the gradients at and beside Tl and In. In our tests it moved some heavy elements' by next to nothing, and Bi's in Bi₂Se₃ by over half.", "We haven't compared a gradient at Tl with measurement, so the known error doesn't cover it.", "The remaining notes are on the crystal's structure and ground state.", "Without spin–orbit coupling, the gap in r²SCAN+rVV10 of a halide of Tl or Pb is typically about 10% too narrow."], "caution": "Some of these results are doubtful; see the notes after them.", "structure": {"cell": {"a": 19.189, "b": 4.322, "c": 10.32, "beta": 110.13}, "sites": [["Cs", "4i", 0.1597, 0, 0.0726], ["Tl", "4i", 0.1509, 0, 0.537], ["In", "4i", 0.4939, 0, 0.6617], ["Cl", "4i", 0.0088, 0, 0.1742], ["Cl", "4i", 0.3121, 0, 0.6543], ["Cl", "4i", 0.3522, 0, 0.2105]], "relaxed_in": "r²SCAN+rVV10", "starting_structure": "a calculated one from the Alexandria database"}, "values": {"sites": {"Cs": {"Vzz_1e21_V_per_m2": 9.7, "asymmetry": 0.82, "isotope": "133Cs", "quadrupole_coupling_size_MHz": 0.805, "highest_NQR_line_MHz": 0.16}, "Tl": {"Vzz_1e21_V_per_m2": -11.4, "asymmetry": 0.19}, "In": {"Vzz_1e21_V_per_m2": -6.5, "asymmetry": 0.26, "isotope": "115In", "quadrupole_coupling_size_MHz": 121, "highest_NQR_line_MHz": 20.1}, "Cl1": {"Vzz_1e21_V_per_m2": 6.03, "asymmetry": 0.92, "Vzz_axis": "along b", "isotope": "35Cl", "quadrupole_coupling_size_MHz": 11.9, "highest_NQR_line_MHz": 6.74}, "Cl2": {"Vzz_1e21_V_per_m2": 2.78, "asymmetry": 0.26, "Vzz_axis": "along a", "isotope": "35Cl", "quadrupole_coupling_size_MHz": 5.49, "highest_NQR_line_MHz": 2.78}, "Cl3": {"Vzz_1e21_V_per_m2": 4.51, "asymmetry": 0.49, "Vzz_axis": "towards a neighbouring In", "isotope": "35Cl", "quadrupole_coupling_size_MHz": 8.9, "highest_NQR_line_MHz": 4.63}}}, "ground_state": {"method": "r²SCAN+rVV10", "program": "dft", "energy_above_hull_meV_per_atom": 82, "magnetic_order": "none"}, "notes_on_the_results": {"notes": ["By Löwdin's projections, Cl1's p orbital along the axis of Vzz holds 1.74 electrons, and the two across it 1.83 each on average; Cl2's p orbital along the axis of Vzz holds 1.78 electrons, and the two across it 1.83 each on average; Cl3's p orbital along the axis of Vzz holds 1.76 electrons, and the two across it 1.85 each on average. These counts move charge from anions to cations, so they compare only between sites with like neighbours, and to about 0.03 electron. In our tests an imbalance of under 0.2 electron followed the gradient poorly.", "Where the asymmetry is near 1, Vzz's sign and axis say little."]}, "run_times": {"this_property": ["r²SCAN+rVV10 single point with electric field gradients (12 atoms, 108 k-points): 12 s on 16 vCPUs (Intel Xeon).", "r²SCAN+rVV10 single point (12 atoms, 108 k-points): 14 s on 16 vCPUs (Intel Xeon).", "Together these used 6.9 vCPU-minutes."]}}